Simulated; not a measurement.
{"formula": "AgCu2PdCl6", "space_group": "P-1", "property": "plasma frequency and Fermi velocity", "method": {"name": "r²SCAN+U+rVV10 (U = 3 eV on Cu)", "program": "The DFT code and BoltzTraP2 26.3.1", "known_error": "In our tests on 28 metals, its plasma frequencies missed the measured ones by 13% in the median and were mostly too high, most of all in the magnets Fe and FeSn, at 1.7 and 2.6 times the measured."}, "notes": ["BoltzTraP2 interpolated the bands from 552 irreducible k-points. The sums over the Fermi surface are at 300 K, without spin–orbit coupling. The plasma frequency is Drude's, unscreened. All electrons are taken to have one mean free path λ, which isn't calculated. Correlations that make electrons heavier are left out.", "These figures depend on the U, and this method can leave a real Mott insulator metallic.", "These are the figures of the magnetic order that is given, and can change much with that order.", "The remaining notes are on the crystal's structure and ground state.", "r²SCAN+U+rVV10 can choose the wrong magnetic order, or give one to a crystal that really has none."], "caution": "Some of these results are doubtful; see the notes after them.", "structure": {"cell": {"a": 6.331, "b": 6.365, "c": 6.872, "alpha": 63.64, "beta": 62.8, "gamma": 60.9}, "sites": [["Ag", "1a", 0, 0, 0], ["Cu", "2i", 0.2352, 0.2441, 0.2735], ["Pd", "1h", 0.5, 0.5, 0.5], ["Cl", "2i", 0.1134, 0.4131, 0.739], ["Cl", "2i", 0.2598, 0.8913, 0.2569], ["Cl", "2i", 0.4173, 0.7342, 0.7396]], "relaxed_in": "r²SCAN+U+rVV10 (U = 3 eV on Cu)", "starting_structure": "a calculated one from the Alexandria database"}, "values": {"plasma_frequency_eV": 1.33, "rms_fermi_velocity_1e5_m_per_s": 2.29, "resistivity_times_mean_free_path_1e-16_ohm_m2": 70.4, "lowest_plasma_frequency_eV": 1.18, "highest_plasma_frequency_eV": 1.44, "resistivity_times_mean_free_path_along_best_axis_1e-16_ohm_m2": 59.1, "resistivity_times_mean_free_path_along_worst_axis_1e-16_ohm_m2": 84.9, "spin_polarisation_of_current_percent": 100}, "ground_state": {"method": "r²SCAN+U+rVV10", "program": "dft", "energy_above_hull_meV_per_atom": 38, "magnetic_order": "ferromagnetic", "kind_of_order_is_decided_in_this_method": false}, "notes_on_the_results": {"notes": ["The plasma frequency is 1.44 eV at 10° from [101], 1.34 at 20° from [10−1] and 1.18 at 19° from the normal to the ac plane, with a root mean square of 1.33.", "The resistivity times λ is 59.1 × 10⁻¹⁶ Ω m² at 9° from [101], 71.9 at 14° from [10−1] and 84.9 at 10° from the normal to the ac plane, with a harmonic mean of 70.4.", "The mean plasma frequency is 1.33 eV for the majority spin and 0.00 eV for the minority spin, which add in squares. In these sums the two spins have 0.27 and 0.00 states per eV and atom. With one relaxation time, the current's spin polarisation is 100%, in favour of the majority spin.", "In this method it has few carriers, whose number rests on a slight overlap of the bands, so these figures are only rough.", "The remaining notes are on the crystal's structure and ground state.", "The crystal's relaxation moved far from the starting structure.", "The crystal's strongest bonds, judged by their lengths, formed layers before its relaxation, and now form a three-dimensional network.", "The magnetic order is undecided, since the lowest states are too close to rank with confidence.", "The crystal comes out as a metal with its U, which suits insulators: a U favours moments, and an order of charges or orbitals that would open a gap can be missed."]}, "run_times": {"this_property": ["r²SCAN+U+rVV10 single point with band energies, 3 runs (10 atoms, 432 k-points, spin-polarised): from 49 s (bands at 552 k-points) to 63 s (bands at 320 k-points) on 16 vCPUs (Intel Xeon), summing to 2.8 min.", "BoltzTraP2, band interpolation and Boltzmann transport, 2 runs (10 atoms, 7 bands): 3 s (197 irreducible k-points) and 3 s (552 irreducible k-points) on 4 vCPUs (Intel Xeon).", "Together these used 45 vCPU-minutes."]}}